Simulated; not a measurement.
{"formula": "Rb4CuCo2O7", "space_group": "P-1", "property": "refractive index and optical absorption", "method": {"name": "r²SCAN+U by independent particles, moved to HSE06's gap, without excitons, local fields, phonons or spin–orbit coupling", "program": "dft", "known_error": "We have no test on magnets, and in our tests on 54 other crystals with direct gaps over 1.2 eV, it missed the refractive index measured below the gap by 3% on average."}, "notes": ["The onsets share the error of HSE06's gap. In our tests on 44 magnetic insulators of 3d metals, HSE06 missed the measured gap, mostly an edge of absorption, by 0.7 eV on average, and was usually too wide.", "The remaining notes are on the crystal's structure and ground state.", "r²SCAN binds monovalent Cu in oxides too weakly against divalent Cu and the metal, by about 0.1 eV for each Cu atom in our test against measurement. So it makes Cu₂O unstable against CuO and Cu, though the real one is stable.", "r²SCAN+U can choose the wrong magnetic order, or give one to a crystal that really has none."], "caution": "Some of these results are doubtful; see the notes after them.", "values": {"refractive_index_at_long_wavelengths": 1.82, "electronic_permittivity": 3.32, "refractive_index_at_589_nm": 1.9, "refractive_index_at_589_nm_by_polarisation": {"at 39° from a": 1.75, "at 42° from b": 1.89, "at 48° from b": 2.06}, "birefringence_at_long_wavelengths": 0.236, "birefringence_at_589_nm": 0.304, "abbe_number": 12, "onset_of_direct_absorption_at_1_per_μm_eV": 2.91, "onset_above_band_gap_eV": 0.09, "onset_of_direct_absorption_at_10_per_μm_eV": 3.44, "direct_absorption_at_589_nm_per_μm": 0, "efficiency_of_an_ideal_solar_cell_0.5_μm_thick_by_direct_absorption_percent": 2.7}, "structure": {"cell": {"a": 6.344, "b": 7.241, "c": 7.241, "alpha": 115.38, "beta": 98.6, "gamma": 106.77}, "sites": [["Rb", "2i", 0.194, 0.4242, 0.7773], ["Rb", "2i", 0.453, 0.9427, 0.7203], ["Cu", "1a", 0, 0, 0], ["Co", "2i", 0.2677, 0.4197, 0.2667], ["O", "1h", 0.5, 0.5, 0.5], ["O", "2i", 0.012, 0.752, 0.7483], ["O", "2i", 0.2789, 0.6571, 0.2545], ["O", "2i", 0.2961, 0.2105, 0.0301]], "relaxed_in": "r²SCAN+U (U = 2.3 eV on Co)", "starting_structure": "a calculated one from the Open Quantum Materials Database"}, "ground_state": {"method": "r²SCAN+U", "program": "dft", "energy_above_hull_meV_per_atom": 66, "magnetic_order": "antiferromagnetic", "kind_of_order_is_decided_in_this_method": false}, "notes_on_the_results": {"notes": ["Every transition is moved up by 1.62 eV, which makes the least direct gap 2.84 eV, as in HSE06. That is also its band gap, to within 0.02 eV.", "The transition across r²SCAN+U's least direct gap is forbidden or nearly so: its Kane energy 2|p|²/m is under 0.01 eV. The first transition at that point whose mean Kane energy is 1 eV or more lies 2.99 eV higher.", "Some polarisation reaches 1 per μm at 2.84 eV, but from 2.99 to 3.39 eV none does, and only at 3.49 eV do they all. The first polarisation lies at 44° from a and the last at 32° from b, 89° apart. In between, the strongest absorption falls back to 0.00 per μm, at 3.09 eV.", "Up to 10 eV, the mean ε₂, smoothed by 0.1 eV, has 6 peaks, of which the lowest in energy and the most prominent are 2.1 at 3.6 eV, 3.7 at 4.5 eV, 4.1 at 5.0 eV and 2.9 at 6.4 eV.", "Sunlight (AM1.5G) offers 2.9 mA/cm² above the band gap of 2.82 eV, of which a film 500 nm thick on a mirror, with no reflection at its front, absorbs 1.2. With only the radiative loss of a perfect absorber with that gap, a film's efficiency would be 2.7%. That is as uncertain as the absorption near the edge.", "The shift exceeds the gap that it corrects, so the strength of the absorption near the edge is uncertain. Where that absorption is strong, the index is uncertain too, even at long wavelengths. In a magnet one shift for all transitions is crude, and those within an ion's own shell, which colour many such crystals, are missing.", "A weaker band lies below the main absorption, and the onset at 1 per μm may be either's.", "The remaining notes are on the crystal's structure and ground state.", "Started from a learned potential's guess instead, DFT relaxes the crystal into another form, with space group P-1 and 19.70 Å³ per atom, which is 15 meV per atom lower, and which the energy above the hull doesn't count.", "The crystal has moments on Cu, which has no U, and in our tests on such compounds the gap in r²SCAN+U was typically a third of HSE06's."]}, "run_times": {"this_property": ["HSE06 single point with band energies (28 atoms, 18 k-points, bands at 6 k-points, spin-polarised): 54 s on 32 vCPUs (Intel Xeon).", "r²SCAN+U single point with independent-particle optics (28 atoms, 90 k-points, 257 bands, k·p interpolation between the k-points, spin-polarised): 3.1 min on 16 vCPUs (Intel Xeon).", "r²SCAN+U single point with independent-particle optics (28 atoms, 90 k-points, 1 k-point for the optics, 59 empty bands, spin-polarised): 1.9 min on 16 vCPUs (Intel Xeon).", "Together these used 1.8 vCPU-hours."]}}